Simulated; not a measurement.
{"material": "amorphous Zr₆₇B₁₉La₁₄", "family": "amorphous metals", "design": {"base": "Zr", "second": "La", "second_percent": 14, "third": "B", "third_percent": 19, "fourth": null, "fourth_percent": 0}, "nominal_atomic_percent": {"B": 19.0, "La": 14.0, "Zr": 67.0}, "method": "One cell of this glass, which learned potentials quenched from the melt and DFT then relaxed. One cell's values scatter about the glass's. So fast a quench leaves more disorder than a real glass has, and the composition may really crystallise or unmix. VASP then calculated the cells in r²SCAN at one k-point, without spin. A cell counts as relaxed if no force is over 0.15 eV/Å. A learned potential proposes how the ions follow a strain, and directions in which it slides are pinned. That can leave one cell's modulus a fifth too high. The moduli are Voigt's averages, an upper bound. Neighbours are counted within the mean of their solid-angle shells (but within 0.4 Å of the sum of their covalent radii for a pair of B or P with B, Si, P or Ge), and their means are over the atoms. The mean bond length averages each kind of bond's median. The formation energy is from the elements' crystals and molecules, whose runs had their own cutoff and k-meshes, with no correction.", "check_against_measurements": {"summary": "Against measurements on amorphous metals, this method's mean error, and its root-mean-square error in a change, were: density 3% high and 9% (31 cases); Young's modulus 9% low and 17% (58 cases, and 2 with no value). Over amorphous materials of all sorts, they were 1% high and 2% for 50 bond lengths, and 1% high and 13% for 53 coordination numbers. No formation energy or thermal conductivity was compared. Magnetisations were compared almost only for alloys rich in Fe, Co and Ni. The spins start parallel, so a dilute alloy can keep a moment here and really be no ferromagnet, as Co₄₅Y₅₅ did, with 0.12 T.", "properties": {"density": {"bar": "missed, with an error in a change of 9%, against a bar of 5.5% and 80% for predicting no change", "least_change_taken_as_resolved": "10%"}, "Young's modulus": {"bar": "missed, with an error in a change of 17% (20% among films), against a bar of 11% and 81% for predicting no change", "least_change_taken_as_resolved": "22%"}}}, "caution": "Some of these results are doubtful; see the notes after them.", "atoms_in_the_cell": {"B": 20, "La": 14, "Zr": 69}, "density_g_per_cm3": 6.276, "mean_coordination": 11.864, "mean_bond_length_angstrom": 3.138, "formation_energy_ev_per_atom": -0.023, "failures": ["It gave no elastic constants. The learned potential, which proposes the ions' moves, kept sliding into other minima."], "structure_from_the_learned_potential": {"cubic_cell_side_angstrom": 13.168, "positions_angstrom": {"B": [[3.479, 2.975, 4.284], [12.863, 1.752, 2.257], [4.545, 10.492, 8.64], [4.693, 9.21, 5.223], [10.014, 8.376, 13.119], [6.697, 4.802, 8.19], [4.067, 12.293, 11.942], [6.341, 0.447, 9.834], [5.645, 12.68, 2.958], [0.791, 5.738, 1.305], [2.041, 0.997, 8.575], [8.389, 0.191, 0.033], [3.162, 9.732, 4.555], [6.742, 2.947, 3.86], [3.01, 0.431, 12.115], [10.579, 7.99, 1.463], [1.03, 4.4, 0.322], [9.055, 3.135, 10.4], [6.302, 9.375, 0.711], [7.92, 6.523, 2.892]], "La": [[8.075, 5.225, 5.759], [5.52, 6.783, 1.387], [7.212, 8.262, 8.713], [9.05, 10.84, 12.027], [9.349, 10.894, 8.666], [10.499, 11.225, 5.407], [6.422, 4.331, 12.857], [7.133, 8.073, 11.794], [10.574, 7.361, 6.919], [2.636, 6.338, 12.169], [12.992, 9.351, 8.323], [11.981, 9.449, 3.308], [0.719, 8.307, 5.368], [3.526, 3.332, 12.211]], "Zr": [[6.109, 0.809, 12.317], [7.011, 0.364, 7.539], [7.427, 1.129, 2.206], [4.996, 5.496, 9.648], [3.551, 7.407, 4.05], [10.871, 3.724, 5.447], [1.677, 7.989, 1.379], [1.394, 1.931, 0.632], [10.501, 8.049, 10.783], [8.448, 1.702, 5.119], [2.265, 0.929, 3.366], [0.23, 12.627, 7.972], [8.973, 2.499, 12.863], [12.041, 4.011, 1.42], [6.753, 11.654, 0.899], [2.424, 3.587, 8.862], [4.056, 1.086, 10.009], [4.015, 9.953, 12.894], [11.512, 0.767, 0.082], [2.351, 1.569, 6.244], [4.196, 11.804, 4.794], [8.398, 4.106, 2.644], [6.151, 10.439, 6.806], [10.412, 0.731, 7.429], [0.225, 6.031, 3.673], [2.74, 4.786, 5.79], [3.995, 8.611, 9.893], [5.276, 3.337, 7.031], [13.007, 2.365, 7.823], [5.832, 11.402, 10.335], [2.388, 6.682, 8.398], [1.329, 11.615, 5.306], [10.594, 1.68, 3.005], [4.847, 2.616, 2.112], [2.571, 4.558, 2.356], [8.623, 0.564, 10.469], [0.157, 3.83, 11.262], [0.988, 1.053, 10.747], [9.708, 12.12, 1.872], [0.984, 9.091, 11.494], [6.54, 2.861, 9.991], [3.917, 12.892, 1.25], [6.869, 8.008, 4.593], [8.275, 5.405, 9.909], [5.09, 6.738, 6.743], [2.596, 11.472, 10.053], [11.162, 1.76, 10.333], [0.046, 5.297, 6.951], [12.257, 6.858, 0.061], [2.112, 10.578, 2.529], [12.847, 12.534, 2.358], [7.451, 11.795, 4.125], [5.383, 4.905, 4.07], [8.523, 2.985, 7.979], [9.129, 6.23, 0.583], [3.109, 9.591, 7.047], [12.212, 11.749, 10.826], [8.428, 9.043, 1.991], [11.825, 10.005, 0.335], [10.617, 4.794, 11.637], [10.966, 4.413, 8.718], [10.256, 6.521, 3.369], [12.803, 6.488, 9.89], [0.465, 3.178, 4.129], [12.543, 0.729, 5.178], [5.173, 9.932, 2.794], [1.435, 11.833, 12.924], [4.05, 12.597, 7.67], [5.337, 1.275, 4.725]]}}, "structure_relaxed_by_dft": {"cubic_cell_side_angstrom": 13.079, "positions_angstrom": {"B": [[3.379, 2.997, 4.233], [12.849, 1.753, 2.377], [4.459, 10.564, 8.542], [4.597, 9.134, 5.243], [9.983, 8.288, 13.047], [6.791, 4.589, 8.178], [3.877, 12.217, 11.861], [6.241, 0.455, 9.813], [5.688, 12.406, 2.956], [0.914, 5.789, 1.281], [1.949, 1.274, 8.486], [8.514, 0.269, 0.133], [3.138, 9.704, 4.525], [6.71, 2.914, 4.054], [3.099, 0.619, 12.268], [10.523, 7.928, 1.514], [1.085, 4.485, 0.257], [9.026, 2.958, 10.213], [6.218, 9.315, 0.737], [7.869, 6.497, 2.864]], "La": [[7.888, 5.238, 5.722], [5.489, 6.795, 1.378], [7.693, 7.974, 8.545], [9.281, 10.813, 12.005], [9.314, 10.761, 8.752], [10.022, 11.17, 5.47], [6.196, 4.336, 12.884], [7.227, 8.131, 11.711], [10.59, 7.208, 6.668], [2.654, 6.496, 12.058], [12.534, 9.39, 8.224], [11.766, 9.428, 3.429], [0.762, 8.321, 5.403], [3.405, 3.42, 11.927]], "Zr": [[5.889, 0.786, 12.273], [7.016, 0.191, 7.531], [7.217, 1.147, 2.176], [5.081, 5.462, 9.464], [3.451, 7.379, 3.982], [10.754, 3.582, 5.351], [1.604, 8.06, 1.401], [1.416, 1.953, 0.633], [10.561, 7.787, 10.75], [8.524, 1.475, 4.92], [2.071, 0.861, 3.344], [0.452, 12.517, 8.142], [8.607, 2.626, 12.647], [12.098, 4.093, 1.449], [6.847, 11.571, 0.835], [2.411, 3.649, 8.789], [3.922, 0.916, 9.971], [4.045, 9.925, 12.797], [11.306, 0.931, 12.918], [2.338, 1.792, 6.174], [4.12, 11.748, 4.781], [8.212, 4.097, 2.607], [6.084, 10.22, 6.857], [10.511, 0.521, 7.356], [0.259, 6.185, 3.595], [2.851, 4.863, 5.86], [4.526, 8.523, 9.64], [5.368, 3.201, 6.924], [12.856, 2.31, 7.633], [5.856, 11.298, 10.274], [2.322, 6.881, 8.659], [1.181, 11.678, 5.35], [10.424, 1.974, 2.542], [4.575, 2.509, 2.033], [2.646, 4.591, 2.293], [8.511, 0.464, 10.489], [0.133, 3.733, 11.201], [1.001, 1.044, 10.74], [9.601, 12.22, 2.088], [0.742, 8.922, 11.41], [6.463, 2.774, 9.941], [3.947, 12.742, 1.37], [6.912, 8.058, 4.574], [8.25, 5.212, 10.089], [4.901, 6.989, 6.74], [2.631, 10.962, 10.025], [11.136, 1.608, 10.1], [0.151, 5.194, 6.891], [12.196, 6.782, 0.117], [2.047, 10.613, 2.614], [12.612, 12.468, 2.091], [7.418, 11.469, 4.104], [5.292, 4.814, 3.994], [8.532, 2.786, 7.804], [9.114, 6.135, 0.504], [2.952, 9.658, 7.027], [12.219, 11.704, 10.862], [8.378, 8.955, 1.968], [11.848, 9.883, 0.417], [10.63, 4.437, 11.669], [10.767, 4.359, 8.592], [10.273, 6.271, 3.288], [12.736, 6.255, 9.748], [0.516, 3.344, 4.15], [12.204, 0.829, 4.787], [5.142, 9.857, 2.817], [1.517, 11.766, 12.811], [3.904, 12.613, 7.555], [5.248, 1.206, 4.645]]}}, "notes_on_the_results": {"known_limit": "This method's moduli of metallic glasses are probably too high for r²SCAN, because DFT's stresses are taken along the ions' moves that a learned potential proposes. "}, "run_times": ["melt and quench on the learned potential PET-MAD-S 1.6 (with VASP's single points, to correct its pressure), 6 runs (97 to 103 atoms): 8,235 to 8,958 s each on 4 vCPUs (AMD EPYC).", "r²SCAN relaxation in VASP, 6 runs (97 to 103 atoms): 2,546 to 6,925 s each on 16 vCPUs (AMD EPYC, Intel Xeon).", "r²SCAN elastic constants in VASP, 4 runs (97 to 103 atoms): 3,518 to 4,146 s each on 16 vCPUs (AMD EPYC, Intel Xeon).", "r²SCAN elastic constants in VASP, with no result, 2 runs: 586 to 762 s each on 16 vCPUs (AMD EPYC, Intel Xeon)."]}